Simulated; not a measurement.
{"formula": "LiHgPaCl6", "space_group": "P-31c", "property": "Bader charges", "method": {"name": "r²SCAN+rVV10, with Bader's analysis of the density", "program": "our DFT code", "known_error": "In our tests on over 100 crystals, our DFT code's and VASP's mean charges of an element differed by 0.01 e in the median, and by about 0.3 e at most, in perchlorates, where our DFT code's match a calculation with all the electrons."}, "notes": ["A Bader charge is not an oxidation state: in a salt it's usually smaller, and in an alloy it also counts how the atoms share the space.", "Our own script averages the atoms' charges, and gives any maximum of the density on a bond between two like atoms of a non-metal or metalloid to those atoms.", "The values leave out spin–orbit coupling.", "The remaining notes are on the crystal's structure and ground state.", "Few compounds of Pa have been made, so a missing competing phase is likelier than usual.", "Where empty 5f levels set the gap, that in r²SCAN+rVV10 can be far narrower than a hybrid functional's, and we haven't tested it against measurement.", "With spin–orbit coupling a gap in r²SCAN+rVV10 is usually too narrow, so it needn't be nearer the real one than the gap without."], "caution": "The crystal's structure or ground state is in some doubt; see the notes after the results.", "values": {"mean_charges_e": {"Li": 0.91, "Hg": 0.06, "Pa": 2.66, "Cl": -0.61}, "mean_basin_volumes_Å3": {"Li": 3.6, "Hg": 44.8, "Pa": 17.6, "Cl": 32.3}}, "structure": {"cell": {"a": 6.471, "c": 16.758}, "sites": [["Li", "2c", "1/3", "2/3", 0.25], ["Hg", "2b", 0, 0, 0], ["Pa", "2d", "2/3", "1/3", 0.25], ["Cl", "12i", 0.0001, 0.3516, 0.663]], "relaxed_in": "r²SCAN+rVV10", "starting_structure": "a calculated one from the Alexandria database"}, "ground_state": {"method": "r²SCAN+rVV10", "program": "our DFT code", "energy_above_hull_meV_per_atom": 72, "magnetic_order": "none"}, "notes_on_the_results": {"notes": ["The basins leave out 14% of the cell, where the density is under 0.001 electrons per bohr³.", "The remaining notes are on the crystal's structure and ground state.", "The crystal's strongest bonds, judged by their lengths, formed layers before its relaxation, and now form a three-dimensional network."]}, "run_times": {"this_property": ["Our DFT code, r²SCAN+rVV10 single point with Bader charges (18 atoms, 75 k-points): 23 s on 16 vCPUs (Intel Xeon)."]}}